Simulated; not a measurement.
{"formula": "IrPSe", "space_group": "Pmn2_1", "property": "Mössbauer parameters", "of": {"nucleus": "193Ir"}, "method": {"name": "r²SCAN", "program": "dft", "known_error": "These runs use's own PAW data, which differ from the ground state's."}, "notes": ["Spin–orbit coupling is left out, which can move the gradients at and beside Ir. In our tests it moved some heavy elements' by next to nothing, and Bi's in Bi₂Se₃ by over half."], "caution": "The crystal's structure or ground state is in some doubt; see the notes after the results.", "values": {"sites": {"Ir": {"isomer_shift_mm_per_s": 0.06, "quadrupole_splitting_mm_per_s": 0.85, "Vzz_1e21_V_per_m2": 5.36, "asymmetry": 0.42, "Vzz_axis": "at 82° to its shortest bond (to P)"}}}, "structure": {"cell": {"a": 3.687, "b": 4.769, "c": 5.824}, "sites": [["Ir", "2a", 0, 0.2242, 0], ["P", "2a", 0, 0.0421, 0.3725], ["Se", "2a", 0, 0.4426, 0.6112]], "relaxed_in": "r²SCAN", "starting_structure": "a calculated one from the Alexandria database"}, "ground_state": {"method": "r²SCAN", "program": "dft", "energy_above_hull_meV_per_atom": 48, "magnetic_order": "none"}, "notes_on_the_results": {"notes": ["The parameters are for atoms at rest. Velocities are for the γ ray of 73 keV. The splitting has the sign of eQVzz, for the ground level's tabulated quadrupole moment Q of +751 mb (Stone, IAEA, INDC(NDS)-0833, 2021).", "By Löwdin's projections in the DFT code, Ir's d orbitals hold 7.97 electrons, and dxy + dx²−y² − (dxz + dyz)/2 − dz² is −0.03, with z along the axis of Vzz. These counts move charge from anions to cations, so they compare only between sites with like neighbours, and to about 0.03 electron. A positive imbalance makes Vzz more positive, but uneven p orbitals, which aren't counted, often outweigh it.", "The isomer shift is against Ir metal, from the density at the nucleus by a straight line that is fitted to the measured shifts of 7 sites. So few sites make the known error itself unsure, and five of them are complex ions, which we calculated in salts of our own choice.", "The remaining notes are on the crystal's structure and ground state.", "The crystal lies 48 meV per atom above another structure of this formula, one from our own calculations in space group Pca2_1.", "At its size, the gap in r²SCAN is typically 20 to 40% too narrow, by our tests, and can be under half the real one."]}, "run_times": {"this_property": ["r²SCAN single point with electric field gradients (6 atoms, 360 k-points): 25 s on 4 vCPUs (Intel Xeon).", "r²SCAN single point (6 atoms, 360 k-points): 15 s on 4 vCPUs (Intel Xeon).", "Together these used 2.7 vCPU-minutes."]}}